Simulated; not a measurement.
{"formula": "BaSbO2Cl", "space_group": "Cmcm", "property": "point defect", "of": {"defect": "Sn on Sb's site"}, "method": {"name": "r²SCAN supercell at one k-point, searched from several starting structures in PBEsol, relaxed in VASP, given its energies by single points in our DFT code, corrected for its size, and set against HSE06's band edges", "program": "VASP 6.6.1 for the supercells' structures, with our DFT code for their energies, our DFT code for the band edges and the permittivity, and pydefect 0.10.1 for the correction", "known_error": "Twenty donors' levels were 0.15 eV from measured ones on average, but the seven deeper than 0.1 eV were 0.4 off and the worst 1.4; formation energies were 0.5 eV off for Schottky and Frenkel pairs, nearly all in halides, and a like calculation of neutral oxygen vacancies was 0.8 eV off. All those tests but the oxygen vacancies' had VASP's energies for the supercells, and not our DFT code's. The cells weren't relaxed again in our DFT code, which would usually change the energies only slightly. A capture's relaxation and emission peak are more sensitive to that."}, "notes": ["Charges from +1 to −1 were calculated, in a supercell of 60 atoms whose images lie 11.1 Å apart. There, at one mean-value k-point, away from Γ, VASP relaxed nine defect structures with PBEsol, and then, with r²SCAN, the best at each charge that the defect held. A relaxation stops, often at its first step in the second functional, once it is predicted to gain under 4 meV more in the first or 8 meV in the second, and that gain is counted. One that runs out of steps may have up to 50 meV left. The size correction (after Kumagai and Oba) uses a static permittivity of 9.1 to 12.3 by axis.", "The remaining notes are on the crystal's structure and ground state.", "The gap in r²SCAN is typically 20 to 30% too narrow, by our tests."], "caution": "Some of these results are doubtful; see the notes after them.", "structure": {"cell": {"a": 5.88, "b": 12.924, "c": 5.544}, "sites": [["Ba", "4c", 0, 0.1278, 0.25], ["Sb", "4c", 0, 0.4311, 0.25], ["O", "8e", 0.2837, 0, 0], ["Cl", "4c", 0, 0.7518, 0.25]], "relaxed_in": "r²SCAN", "starting_structure": "a measured one from the Crystallography Open Database"}, "values": {"host_band_gap_eV": 3.98, "stable_charges": [1, 0, -1], "transition_levels": [{"charges": "+1/0", "above_valence_band_eV": 0.83, "below_conduction_band_eV": 3.15}, {"charges": "0/-1", "above_valence_band_eV": 1.44, "below_conduction_band_eV": 2.54}], "formation_energy_with_fermi_level_at_valence_band_top_eV": {"+1": 0.23, "0": 1.06, "-1": 2.5}, "formation_energy_with_fermi_level_in_mid_gap_eV": 0.51, "growth_for_these_energies": {"favours_the_defect": "most", "chemical_potentials_from_elements_at_0_K_eV": {"Sn": -0.46, "Sb": 0.0}, "in_equilibrium_with": ["elemental Sb", "solid BaCl₂ from the Materials Project", "solid SnO₂ from the Materials Project", "solid BaSnO₃ from the Materials Project"]}, "unpaired_electrons": {"+1": 0, "0": 1, "-1": 0}, "capture_of_a_carrier": {"charge_before": 0, "captures": "electron", "zero_phonon_line_eV": 2.54, "relaxation_energy_eV": null, "mean_phonon_energy_meV": null, "huang_rhys_factor": null, "classical_barrier_to_nonradiative_capture_eV": null, "emission_peak_if_radiative_eV": null, "emission_width_at_300_K_eV": null}}, "ground_state": {"method": "r²SCAN", "program": "our DFT code", "energy_above_hull_meV_per_atom": 0, "magnetic_order": "none"}, "notes_on_the_results": {"notes": ["Aligned by the mean electrostatic potential, HSE06's valence-band top lies 0.44 eV below r²SCAN's, and its conduction-band bottom 0.23 eV above r²SCAN's, whose gap is 3.31 eV with the supercell's settings. These values leave out spin–orbit coupling, which narrows the ground state's gap by 0.02 eV. Unless it is said below, a deep level stays put while those edges move, so its depth changes by that edge's shift.", "The formation energies and levels are from single points in our DFT code with r²SCAN, at the same k-point, on the structures that VASP relaxed: the perfect cell's and the defect's at charges of +1, 0 and −1. The elements' energies are our DFT code's too, as the chemical potentials are. The structures, the spins, the orbitals that decide which states count and the relaxation that follows a capture are VASP's. So are r²SCAN's own gap and band edges above, and the energy by which the perfect crystal traps a carrier, which therefore compares only roughly with the energies here.", "At a charge of −1, it has 4 O at 2.20 Å, where Sb had 4 O at 2.08 Å. At a charge of 0, with one unpaired electron and 43% of the atoms' spin on one Sn, it has 4 O at 2.09 Å, where Sb had 4 O at 2.08 Å. At a charge of +1, it has 4 O at 1.99 Å and 1 Cl at 2.78 Å, where Sb had 4 O at 2.08 Å, and lies 1.0 Å off the site.", "At a charge of 0 the defect can capture an electron from the conduction-band bottom, which frees 2.54 eV. The energy that the atoms then give to phonons is too sensitive to the small forces that were left on the initial structure, so it isn't given, and nor is what follows from it. Any error in HSE06's gap passes into these energies. The electron is taken from its band's edge, though by this method it first traps itself in this crystal, by 0.28 eV, which would lower the zero-phonon line by as much.", "Cl₂ and O₂ are taken as no richer than at 1000 K and 1 bar, and all else is at 0 K. With the Fermi level less than 1.48 eV below the conduction-band bottom its energy is below zero, so it would form until it had pushed the Fermi level back.", "Only the nearest neighbours are listed, so longer bonds may be left out. HSE06 often makes so wide a gap too narrow, by a few tenths of an eV or, in the widest, by over 2 eV, so levels may lie further from one edge or both than is given, and one just inside the true gap may be missed. The edges' error also passes into the formation energies of charged states, and of those with a shallow or localised carrier."]}, "run_times": {"this_property": ["Our DFT code, r²SCAN single point (10 atoms, 48 k-points): 7 s on 4 vCPUs (AMD EPYC).", "Our DFT code, HSE06 single point with band energies (10 atoms, 36 k-points, bands at 3 k-points): 43 s on 16 vCPUs (AMD EPYC).", "Our DFT code, r²SCAN single point with band energies (10 atoms, 90 k-points, bands at 4 k-points): 10 s on 4 vCPUs (AMD EPYC).", "Our DFT code, r²SCAN DFPT Γ-point phonons, permittivity and Born charges with their ground state (10 atoms, 48 k-points, further k-points of its own for the field's response): 26 s on 16 vCPUs (AMD EPYC).", "pydefect, finite-size charge corrections, 10 runs: 2 to 3 s each on 4 vCPUs, summing to 26 s.", "Our DFT code, r²SCAN single point, 4 runs (60 atoms, 1 k-point): from 58 s (charged cell) to 1.8 min (spin-polarised) on 4 vCPUs (Intel Xeon), summing to 4.8 min.", "Its runs, timed or not, include those on the perfect crystal, and any on an element, but not those behind its hull of competing phases."]}}